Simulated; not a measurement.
{"formula": "K4CeY3Se8", "space_group": "R-3m", "property": "effective masses", "method": {"name": "r²SCAN+rVV10 without spin–orbit coupling or phonons, as the bare bands' conductivity masses, averaged over each edge's carriers at 300 K", "program": "The DFT code and BoltzTraP2 26.3.1", "known_error": "We have no test on magnets or on bands as narrow as its holes', whose masses depend strongly on the functional, and whose real carriers often hop as small polarons."}, "notes": ["A carrier's mass is the harmonic mean over directions.", "The distance to the next band is the least at one k-point, among the states within 0.1 eV of the edge.", "A density-of-states mass is that of one band with both spins which would hold as many carriers.", "The moments are held in their order, which a real crystal may have lost at 300 K. Another order, even of nearly the same energy, can halve or double a heavy mass.", "Values are capped at 50 mₑ. A heavier mass is only rough, and the interpolation's noise can make it far too light.", "The calculated cell is nearly 4 copies of a smaller one. That folds the bands, so the next band can be the same one, brought from another wavevector.", "The remaining notes are on the crystal's structure and ground state.", "r²SCAN leaves the 4f electron of trivalent Ce at the Fermi level, which can make an insulator a metal. A partly filled 4f shell has several states in r²SCAN, and a calculation can end in one that is up to 0.1 eV per atom above the lowest.", "r²SCAN+rVV10 can choose the wrong magnetic order, or give one to a crystal that really has none."], "caution": "Some of these results are doubtful; see the notes after them.", "structure": {"cell": {"a": 8.452, "c": 22.67}, "sites": [["K", "3a", 0, 0, 0], ["K", "9e", 0.5, 0, 0], ["Ce", "3b", 0, 0, 0.5], ["Y", "9d", 0.5, 0, 0.5], ["Se", "6c", 0, 0, 0.2357], ["Se", "18h", 0.1625, 0.8375, 0.0967]], "relaxed_in": "r²SCAN+rVV10", "starting_structure": "a calculated one from the Alexandria database"}, "values": {"electron_mass_mₑ": 0.75, "electron_masses_by_direction_mₑ": {"in the ab plane": 0.69, "along c": 0.89}, "electron_density_of_states_mass_mₑ": 0.94, "effective_density_of_conduction_states_at_300_K_per_cm3": 2.3e+19, "distance_to_the_next_conduction_band_of_its_spin_eV": 0.0, "distance_to_the_conduction_bottom_of_the_other_spin_eV": 0.04, "hole_mass_mₑ": "over 50", "hole_masses_by_direction_mₑ": {"in the ab plane": "over 50", "along c": "over 50"}, "hole_density_of_states_mass_mₑ": 18, "effective_density_of_valence_states_at_300_K_per_cm3": 1.9e+21, "distance_to_the_next_valence_band_of_its_spin_eV": 1.51, "distance_to_the_valence_top_of_the_other_spin_eV": 1.48}, "ground_state": {"method": "r²SCAN+rVV10", "program": "dft", "energy_above_hull_meV_per_atom": 4, "magnetic_order": "ferromagnetic", "kind_of_order_is_decided_in_this_method": false}, "notes_on_the_results": {"notes": ["Two bands of one spin meet at the conduction bottom, to within 5 meV.", "Holes: 1700 mₑ in the ab plane and 23000 along c, with a harmonic mean of 2500. Their density-of-states mass, that of one band with both spins which would hold as many carriers as all their valleys do, is 17.8 mₑ. At the edge's own wavevector, the next band of its spin lies 1.51 eV lower. Among the states within 0.1 eV of the edge, that vertical distance is no smaller. The other spin's edge lies about 1.48 eV lower.", "The gap of these bands, 0.85 eV, is well under HSE06's, 2.79, so their edges may be other states than the real ones, or have other shapes.", "The conduction band may be cerium's 4f, which r²SCAN misplaces.", "The remaining notes are on the crystal's structure and ground state.", "The magnetic order is undecided, since the lowest states are too close to rank with confidence. The spins lie 8.5 Å or more apart and hardly couple, so they would be paramagnetic at all but the lowest temperatures.", "Beside the open 4f shell of trivalent Ce, the gap in r²SCAN+rVV10 usually opens at the 4f levels, and one of this size was typically a third of HSE06's in our tests."]}, "run_times": {"this_property": ["r²SCAN+rVV10 single point with band energies, 6 runs (16 atoms, 108 k-points, spin-polarised): from 95 s (bands at 19 k-points) to 5.4 min (bands at 320 k-points) on 16 vCPUs, summing to 17 min.", "BoltzTraP2, band interpolation and Boltzmann transport (16 atoms, 10 bands, 271 irreducible k-points): 11 s on 4 vCPUs (Intel Xeon).", "Together these used 4.5 vCPU-hours."]}}